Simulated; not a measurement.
{"formula": "InBr", "space_group": "Cmcm", "property": "relaxed structure and formation energy", "method": {"name": "r²SCAN+rVV10", "program": "our DFT code"}, "notes": ["A learned potential took the relaxation's first steps, and DFT finished it. No distortion of lower symmetry was looked for, except any that an order of spins or orbitals brings, so the crystal may be unstable against one.", "The hull is built from a list of measured and predicted phases of these elements, in the same method. Most of those were relaxed by a learned potential and then loosely by DFT, which in a few left the potential's cell as it was.", "The formation energy is relative to fcc In and solid Br₂."], "caution": "Some of these results are doubtful; see the notes after them.", "values": {"formation_energy_eV_per_atom": -0.741, "energy_above_hull_meV_per_atom": 0, "cohesive_energy_eV_per_atom": 2.81, "band_gap_eV": 0.99, "gap_is_direct": false, "least_direct_gap_eV": 1.42, "density_g_per_cm3": 5.2, "volume_Å3_per_atom": 31.11, "magnetic_order": "none", "dimensions_of_bonding": 3, "is_polar": false, "nearest_neighbours_Å": {"In–Br": 2.98}, "neighbours": {"In": "5 Br (1 at 2.98 and 4 at 3.25 Å) and 2 In at 3.40 Å [2 more Br at 3.85 Å]", "Br": "5 In (1 at 2.98 and 4 at 3.25 Å)"}, "lowest_mixture_of_other_formulas": [{"formula": "In7Br9", "space_group": "Pa-3", "share_of_atoms": 0.889, "formation_energy_eV_per_atom": -0.812, "structure_is_from": "the Materials Project"}, {"formula": "In", "share_of_atoms": 0.111}], "energy_above_that_mixture_meV_per_atom": -19}, "measured": ["Measured at an unlisted temperature: a = 4.460 Å, b = 12.390 Å and c = 4.730 Å (Wyckoff, Crystal Structures, volume 1, 1963; COD 9008982). The relaxed volume is 4.8% smaller. In the measured cell, the relaxed fractional coordinates put every atom within 0.13 Å of its measured place.", "The measured band gap is 2.13 eV, an indirect exciton gap, at 2 K, by wavelength-modulated absorption, on a single crystal, taken here to be of the form with space group Cmcm (Yoshida et al., Physica Status Solidi (b), 1982).", "The measured least direct gap is 2.33 eV, as the lowest direct exciton's peak, at 2 K, by polarised optical spectroscopy, on a single crystal (Yoshida et al., Journal of the Physical Society of Japan, 1984).", "The measured quadrupole coupling of its In atoms is 67 MHz, for ¹¹⁵In, at room temperature, by solid-state NMR, on a powder (Hamaed et al., Chemical Science, 2013).", "The measured asymmetry of the field gradient of its In atoms is 0.58 ± 0.08, at room temperature, by solid-state NMR, on a powder (Hamaed et al., Chemical Science, 2013).", "A measured gap includes the effects of vibrations and of spin–orbit coupling, which usually narrow it, and an optical one is lower again by the exciton's binding. Where the gap is indirect, a value that isn't said to be direct or indirect may be the lowest direct gap.", "Measured: band gap 2.13 eV (single crystal, 2 K, wavelength-modulated absorption).", "Measured: density 4.96 g/cm³ (orthorhombic, 298 K).", "Measured: density 4.96 g/cm³ (orthorhombic).", "Measured: formation enthalpy -175.3 kJ/mol, or -0.9084 eV/atom (298.15 K).", "Measured: formation enthalpy -0.9084 eV/atom (298.15 K).", "Measured: formation enthalpy -175.3 kJ/mol (298 K).", "Measured: volume 32.67 Å³/atom (diffraction)."], "structure": {"cell": {"a": 4.514, "b": 12.203, "c": 4.518}, "sites": [["In", "4c", 0, 0.1041, 0.25], ["Br", "4c", 0, 0.3482, 0.25]], "relaxed_in": "r²SCAN+rVV10", "before_relaxation": {"source": "a measured one from the Crystallography Open Database", "space_group": "Cmcm", "cell": {"a": 4.46, "b": 12.39, "c": 4.73}, "sites": [["In", "4c", 0, 0.114, 0.25], ["Br", "4c", 0, 0.34, 0.25]]}}, "notes_on_the_results": {"notes": ["Through its 5 Br, In shares edges with 8 In, and corners with 4 In (In–Br–In 159°).", "The crystal's strongest bonds, judged by their lengths, formed separate groups or atoms before its relaxation, and now form a three-dimensional network. A bond that joins them, In–In, has shortened from 3.68 to 3.40 Å.", "Only estimates put some other structures of this formula higher, so one may still be lower. They rest partly on a stored DFT result in VASP's r²SCAN, shifted by a fit to the scale of our DFT code's r²SCAN+rVV10, and partly on a structure that a learned potential relaxed, and DFT didn't. The nearest are in space groups Pm-3m and Fm-3m, and are estimated to lie about 50 and 75 meV per atom higher.", "The relaxed crystal is itself among the listed phases, one from the Materials Project, and the Materials Project or the COD lists a sample in its space group.", "No moments survive from a start with parallel spins.", "The band gap is indirect, from a point near k = (0.54, 0, 0) to a point near k = (0, 0.99, 0.32). The least direct gap lies at a point near k = (0, 0.99, 0.32). Here k is in the reciprocal axes of the conventional cell.", "At its size, the gap in r²SCAN+rVV10 is typically 20 to 40% too narrow, by our tests, and can be under half the real one."], "on_the_method": {"known_error": "On compounds with a large volume per atom in our tests, it missed measured formation enthalpies by 0.06 eV per atom and volumes by 1.7% on average. Its competing phases and elements may have used any of our builds. Put on one zero, their energies agreed within 0.13 meV per atom in nine of ten, but about one magnetic run in fifty ended in another state."}}, "run_times": {"relaxation_and_ground_state": ["Our DFT code, r²SCAN+rVV10 single point (4 atoms, 64 k-points, spin-polarised): 7 s on 4 vCPUs (AMD EPYC).", "Our DFT code, r²SCAN+rVV10 relaxation, 2 runs (4 atoms): 9 s (64 k-points, 8 steps) and 17 s (288 k-points, 5 steps) on 4 vCPUs (AMD EPYC).", "Our DFT code, r²SCAN+rVV10 single point with band energies, 4 runs (4 atoms, 72 k-points): from 6 s (bands at 42 k-points) to 10 s (bands at 100 k-points) on 4 vCPUs (AMD EPYC), summing to 28 s.", "Together these used 4.1 vCPU-minutes."]}}